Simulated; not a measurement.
{"formula": "Y4IrIn3", "space_group": "P4/mmm", "property": "Mössbauer parameters", "of": {"nucleus": "193Ir"}, "method": {"name": "r²SCAN", "program": "dft", "known_error": "These runs use the DFT code's usual PAW data, as the ground state did."}, "notes": ["The hyperfine field rests on the calculated magnetic order, leaves out its orbital and dipolar parts, which can be as large, and isn't given as a value. It has hardly been tested at this nucleus, and may be several times off.", "Spin–orbit coupling is left out, which can move the gradients at and beside Ir and In. In our tests it moved some heavy elements' by next to nothing, and Bi's in Bi₂Se₃ by over half.", "The gradients are those of the magnetic state, whose order, uneven filling of the orbitals or slight distortion can give a site a gradient or an asymmetry that the structure's symmetry forbids."], "caution": "The crystal's structure or ground state is in some doubt; see the notes after the results.", "structure": {"cell": {"a": 3.462, "c": 16.622}, "sites": [["Y", "2g", 0, 0, 0.1001], ["Y", "2g", 0, 0, 0.3679], ["Ir", "1c", 0.5, 0.5, 0], ["In", "1d", 0.5, 0.5, 0.5], ["In", "2h", 0.5, 0.5, 0.238]], "relaxed_in": "r²SCAN", "starting_structure": "a calculated one from the Alexandria database"}, "values": {"sites": {"Ir": {"isomer_shift_mm_per_s": 1.65, "quadrupole_splitting_mm_per_s": 1.16, "Vzz_1e21_V_per_m2": 7.5, "asymmetry": 0, "Vzz_axis": "along c", "contact_hyperfine_field_T": null}}}, "ground_state": {"method": "r²SCAN", "program": "dft", "energy_above_hull_meV_per_atom": 39, "magnetic_order": "ferrimagnetic", "kind_of_order_is_decided_in_this_method": false}, "notes_on_the_results": {"notes": ["The parameters are for atoms at rest. Velocities are for the γ ray of 73 keV. The splitting has the sign of eQVzz, for the ground level's tabulated quadrupole moment Q of +751 mb (Stone, IAEA, INDC(NDS)-0833, 2021).", "At Ir, a coarser mesh of k-points changes the quadrupole splitting by 0.18 mm/s.", "At Ir the calculation gives a contact hyperfine field of zero.", "By Löwdin's projections in the DFT code, Ir's d orbitals hold 8.13 electrons, and dxy + dx²−y² − (dxz + dyz)/2 − dz² is −0.06, with z along the axis of Vzz. These counts move charge from anions to cations, so they compare only between sites with like neighbours, and to about 0.03 electron. A positive imbalance makes Vzz more positive, but uneven p orbitals, which aren't counted, often outweigh it.", "The isomer shift is against Ir metal, from the density at the nucleus by a straight line that is fitted to the measured shifts of 7 sites. So few sites make the known error itself unsure, and five of them are complex ions, which we calculated in salts of our own choice.", "The remaining notes are on the crystal's structure and ground state.", "DFT often gives a metal weak moments that the real one lacks, so this one's may not be real."]}, "run_times": {"this_property": ["r²SCAN single point with electric field gradients (8 atoms, 2,028 k-points, spin-polarised): 2.2 min on 16 vCPUs (Intel Xeon).", "r²SCAN single point with electric field gradients on a coarser k-mesh as a check, 3 runs (8 atoms, 972 k-points, spin-polarised): 2.9 to 27 min each on 4 vCPUs (Intel Xeon), summing to 37 min.", "r²SCAN search for the lowest filling of the orbitals with electric field gradients on a coarser k-mesh as a check (8 atoms, 972 k-points, spin-polarised): 26 min on 4 vCPUs (Intel Xeon).", "r²SCAN single point (8 atoms, 400 k-points, spin-polarised): 1.9 min on 4 vCPUs (AMD EPYC).", "Together these used 4.9 vCPU-hours."]}}